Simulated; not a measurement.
{"formula": "Ca3BCNCl2", "space_group": "Pnma", "property": "orbital make-up of the electronic states", "method": {"name": "r²SCAN, with Löwdin's projections of the states", "program": "our DFT code", "known_error": "In our tests on 61 crystals, our DFT code and VASP agreed within 0.05 eV on a centre and 1 point on a share nine times in ten, but another choice of orbitals often changes a share by 10 to 60% of itself, and typically moves a centre by 0.1 eV, or by 0.3 for an early metal's d and 0.7 for a metal's p."}, "notes": ["Our DFT code projects the states on free atoms' orbitals, made orthogonal by Löwdin's method, and our own script averages over energy, so counts and shares are approximate.", "A shell's centre is the mean energy of the middle 80% of its filled states, over all its element's atoms, and its marks are the means around their 10% and 90% points. Its count includes its share of the bonds, so a formally empty shell has one too.", "Energies are from the valence-band top, and states are counted down to −12 eV. A shell may have gaps between its marks, so its centre is a mean and needn't be a level. Weight in a distant band can pull a mark far out, and the centre too.", "The shares of the highest filled and the lowest empty state are means over any states that are degenerate with them. Those within 0.3 eV can differ, since a flatter band nearby can outweigh that state.", "The rest of the states lies in shells that aren't named, such as most elements' outer s, or in no orbital, as between the atoms. Most metals' empty p shells aren't projected on, so their neighbours' counts and shares take in part of that weight.", "The empty d shell of Ca is projected on for the shares, and not for the counts.", "The d shell of Ca is wide enough to take in part of the neighbours' states, so its weight in the filled states can be too high.", "The remaining notes are on the crystal's structure and ground state.", "The gap in r²SCAN is typically 20 to 30% too narrow, by our tests."], "caution": "Some of these results are doubtful; see the notes after them.", "structure": {"cell": {"a": 13.956, "b": 3.831, "c": 11.129}, "sites": [["Ca", "4c", 0.0978, 0.25, 0.1422], ["Ca", "4c", 0.3087, 0.25, 0.2968], ["Ca", "4c", 0.3647, 0.25, 0.9305], ["B", "4c", 0.2577, 0.25, 0.5972], ["C", "4c", 0.2981, 0.25, 0.7167], ["N", "4c", 0.2259, 0.25, 0.4825], ["Cl", "4c", 0.0593, 0.25, 0.8952], ["Cl", "4c", 0.4864, 0.25, 0.1404]], "relaxed_in": "r²SCAN", "starting_structure": "a calculated one from the Materials Project"}, "values": {"filled_shells": {"B 2p": {"electrons_per_atom": 2.1, "centre_eV": -4.19, "lower_mark_eV": -10.4, "upper_mark_eV": -2.1}, "C 2p": {"electrons_per_atom": 4.0, "centre_eV": -1.32, "lower_mark_eV": -3.3, "upper_mark_eV": -0.2}, "N 2p": {"electrons_per_atom": 4.5, "centre_eV": -2.74, "lower_mark_eV": -4.4, "upper_mark_eV": -0.4}, "Cl 3p": {"electrons_per_atom": 5.8, "centre_eV": -4.72, "lower_mark_eV": -5.6, "upper_mark_eV": -3.8}}, "shares_within_0.3_eV_of_the_valence_band_top_percent": {"C 2p": 51, "N 2p": 24, "Ca 3d": 17, "B 2p": 3, "Cl 3p": 1, "the rest": 3}, "shares_within_0.3_eV_of_the_conduction_band_bottom_percent": {"Ca 3d": 77, "B 2p": 9, "N 2p": 5, "C 2p": 2, "Cl 3p": 1, "the rest": 6}, "shares_of_the_highest_filled_state_percent": {"C 2p": 51, "N 2p": 22, "Ca 3d": 20, "B 2p": 4, "Cl 3p": 2, "the rest": 1}, "shares_of_the_lowest_empty_state_percent": {"Ca 3d": 89, "C 2p": 1, "B 2p": 1, "the rest": 8}}, "ground_state": {"method": "r²SCAN", "program": "our DFT code", "energy_above_hull_meV_per_atom": 0, "magnetic_order": "none"}, "notes_on_the_results": {"notes": ["What a shell has below the lowest energy that is counted, as in the 2s bands of N, O and F, is left out, so its count can be short. That limit may run through a band here, so the marks and centres of B 2p may depend on it."]}, "run_times": {"this_property": ["Our DFT code, r²SCAN single point with density of states, 2 runs (32 atoms, 63 k-points, 300-point k-mesh for the density of states): 61 to 63 s each on 16 vCPUs (AMD EPYC).", "Of these, the runs added for the analysis of the shells (methods run: r²SCAN) used 16 vCPU-minutes.", "Of these, the runs added for the analysis of the band edges (methods run: r²SCAN) used 17 vCPU-minutes.", "A calculation may also rest on runs that weren't added for it."]}}